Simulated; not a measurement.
{"formula": "FeHfBr6", "space_group": "C2/c", "property": "effective masses", "method": {"name": "r²SCAN+U+rVV10 without spin–orbit coupling or phonons, as the bare bands' conductivity masses, averaged over each edge's carriers at 300 K", "program": "The DFT code and BoltzTraP2 26.3.1"}, "notes": ["The layers lie in the ab plane.", "A carrier's mass is the harmonic mean over directions.", "The distance to the next band is the least at one k-point, among the states within 0.1 eV of the edge.", "The moments are held in their order, which a real crystal may have lost at 300 K. Another order, even of nearly the same energy, can halve or double a heavy mass.", "Values are capped at 50 mₑ. A heavier mass is only rough, and the interpolation's noise can make it far too light.", "These masses can depend strongly on the U, and with the same U two codes differed by a quarter in one of our tests. Real carriers in such a crystal may hop as small polarons, which are left out.", "Coordinates of k are in the reciprocal axes of the conventional cell.", "The remaining notes are on the crystal's structure and ground state.", "The crystal's structure is within 0.1 Å of space group P-31c.", "In our tests on five chlorides and bromides, the gap in r²SCAN with a U was up to 1.5 eV too narrow.", "r²SCAN+U+rVV10 can choose the wrong magnetic order, or give one to a crystal that really has none.", "With a U, an order of the d orbitals can distort a crystal far more than it really does."], "caution": "Some of these results are doubtful; see the notes after them.", "structure": {"cell": {"a": 6.587, "b": 11.385, "c": 12.438, "beta": 90.21}, "sites": [["Fe", "4e", 0, 0.0002, 0.25], ["Hf", "4e", 0, 0.336, 0.25], ["Br", "8f", 0.1506, 0.1685, 0.3708], ["Br", "8f", 0.1707, 0.4917, 0.3731], ["Br", "8f", 0.1751, 0.16, 0.8707]], "relaxed_in": "r²SCAN+U+rVV10 (U = 2.5 eV on Fe)", "starting_structure": "a calculated one, made by putting other elements into a structure from the Materials Project or the Crystallography Open Database and relaxing it with the learned potential PET-OMat"}, "values": {"electron_mass_mₑ": 6.4, "electron_masses_by_direction_mₑ": {"along a": 3.3, "along b": 6.3, "along c": "over 50"}, "electron_mass_within_layers_mₑ": 4.3, "electron_density_of_states_mass_mₑ": 8.3, "effective_density_of_conduction_states_at_300_K_per_cm3": 6e+20, "conduction_bottom_at": "near k = (0.6, 0, 0.17)", "distance_to_the_next_conduction_band_of_its_spin_eV": 0.07, "hole_mass_mₑ": 8.8, "hole_masses_by_direction_mₑ": {"along a": 3.7, "along b": 28, "along c": 32}, "hole_mass_within_layers_mₑ": 6.5, "hole_density_of_states_mass_mₑ": 8.3, "effective_density_of_valence_states_at_300_K_per_cm3": 6e+20, "valence_top_at": "near k = (0.46, 0.01, −0.24)", "distance_to_the_next_valence_band_of_its_spin_eV": 0.22}, "ground_state": {"method": "r²SCAN+U+rVV10", "program": "dft", "energy_above_hull_meV_per_atom": 0, "magnetic_order": "antiferromagnetic"}, "notes_on_the_results": {"notes": ["Electrons, whose edge lies at a point near k = (0.6, 0, 0.17): 3.30 mₑ along a, 6.27 along b and 130 along c, with a harmonic mean of 6.38. Within the layers the mass runs from 3.30 mₑ along a to 6.27 along b, with a harmonic mean of 4.32. Their density-of-states mass, with all bands and valleys, is 8.34 mₑ. At the edge's own wavevector, the next band of its spin lies 0.14 eV higher. Among the states within 0.1 eV of the edge, that vertical distance falls to about 0.07 eV.", "The remaining notes are on the crystal's structure and ground state.", "The crystal's relaxation began in space group P-31c with 16 atoms in the primitive cell, and didn't keep that symmetry."], "on_the_method": {"known_error": "We have no test on magnets or on bands as narrow as its electrons' and holes', whose masses depend strongly on the functional and the U, and whose real carriers often hop as small polarons."}}, "run_times": {"this_property": ["r²SCAN+U+rVV10 single point with band energies, 6 runs (16 atoms, 96 k-points, spin-polarised): from 16 s (bands at 2 k-points) to 5.7 min (bands at 320 k-points) on 16 vCPUs, summing to 16 min.", "BoltzTraP2, band interpolation and Boltzmann transport (16 atoms, 18 bands, 430 irreducible k-points): 7 s on 4 vCPUs (AMD EPYC).", "Together these used 4.2 vCPU-hours."]}}